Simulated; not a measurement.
{"material": "amorphous SiO₂/largely crystalline HfO₂ with an oxide layer of 75% Mg and 25% Zr", "family": "dipole layers between amorphous silica and largely crystalline hafnia", "design": {"dopant": "Zr", "codopant": "Mg", "share": 75}, "added_cations_1e14_per_cm2": {"Mg": 5.44, "Zr": 1.81}, "method": "Learned potentials made this structure. NEP89 quenched the two films, and PET-MAD relaxed them, and then, with every mass set to 25 u, melted the middle of the stack at 5000 K, held it at 3200 K for 4.5 ps, cooled it to 1400 K in 9 ps and then to 100 K, and relaxed it. r²SCAN at 500 eV (PAW, Γ point, dipole correction) then relaxed it for up to 12 steps, towards 0.12 eV/Å. Atoms tagged 0 stayed where the potentials put them, and those tagged 2 moved as one body. The undoped stacks' and crystalline oxides' values were calculated beforehand in the DFT code, with the same PAW files. A threshold shift is the vacuum step of a blank, which is the same stack with a layer of HfO₂, less this stack's.", "check_against_measurements": "This method missed its check: for six elements, differences between mean shifts were 0.32 V off, where 0.25 was allowed and predicting no change gives 0.44. That supports a large change's direction, and not its size. The other quantities are unchecked. No measured shift was compared for Zr.", "limits": "There is no silicon channel, gate metal or fixed charge, and the layer was put at the interface by hand. The potentials have no explicit long-range electrostatics. PET-MAD's energies favour large dipoles more than r²SCAN's do, so it probably exaggerates differences between layers. The slab's free faces can set its gap. The melt's height is fixed by an assumed volume for each oxide, which the added thickness mostly repeats.", "note": "This is one small glass. Its step scatters from glass to glass by 0.6 to 1.2 V, depending on the layer, so only the mean of many is a prediction. A state's shares are as the DFT code divides it among the atoms, and another division would give other shares.", "zero_of_the_shifts": "The blank only adds HfO₂ to HfO₂, which should shift nothing, yet its vacuum step lies 0.26 ± 0.05 V from that of the stack with no layer, for an unknown cause. So the zero of these shifts is unsure by about that much, and those from the blank were mostly more negative than the measured ones. This layer's mean shift is negative from the blank and positive from the stack with no layer, so the calculation doesn't show which way it moves a threshold.", "threshold_shift_of_all_cells_V": {"mean": -0.155, "standard_error": 0.074, "cells": 128, "mean_from_the_stack_with_no_layer": 0.11}, "r2SCAN": {"vacuum_step_hafnia_less_silica_eV": -2.13, "slab_gap_eV": 2.912, "highest_filled_state_shares": {"O": 0.95, "Si": 0.04, "Hf": 0.0, "Mg": 0.01, "Zr": 0.0}, "lowest_empty_state_shares": {"O": 0.34, "Si": 0.01, "Hf": 0.22, "Mg": 0.01, "Zr": 0.42}, "threshold_shift_V": 1.075, "largest_force_left_eV_per_angstrom": 0.253, "dopants": {"Mg": {"effective_coordination_number": 4.1, "oxygen_bond_angstrom": 2.0, "share_of_its_oxygens_on_Si": 0.52, "share_of_its_oxygens_on_Hf": 0.52}, "Zr": {"effective_coordination_number": 6.11, "oxygen_bond_angstrom": 2.161, "share_of_its_oxygens_on_Si": 0.31, "share_of_its_oxygens_on_Hf": 0.77}}, "Si_O_Si_bridges": 42, "oxygens_on_one_Si": 12, "O_O_bonds": 0}, "structure_from_the_learned_potentials": {"cell_angstrom": [10.5, 10.5, 28.0], "elements": "O Si O O O Si Si Si Si O O Si O O Si O O Si O O O Si O O O O O Si Si Si O O O O O Si O Si O Si O O O Si Si O O O Si Si O O Si O Si O O O O O O Si O O Si O O O O O O Si Hf O O Hf O Hf O Hf O O Hf O Hf O O O O O Hf Hf Hf O O Hf O O O Hf O Hf O Hf O O O O Hf Hf Hf Hf O Hf O O O Hf O O O O O Hf O Hf O O O O Hf O O O O Hf O O O O O Hf O O Mg O O O O Mg O Zr O O O Mg Zr Mg O Mg O Mg", "tags": "000101101000011110101101111000110100010111000001100111101000011001010111222211211122221111112221221122221111221112222112212122111112211121222211111111111111111111", "positions_angstrom": [[9.705, 2.914, 5.089], [5.353, 4.503, 6.5], [2.316, 9.972, 5.614], [6.328, 3.555, 10.316], [0.91, 6.389, 7.43], [9.279, 6.211, 11.819], [2.989, 1.733, 14.065], [0.956, 6.766, 5.83], [1.687, 7.198, 11.435], [6.154, 0.969, 7.695], [7.594, 1.298, 5.527], [10.492, 2.656, 8.239], [0.578, 3.699, 7.144], [7.633, 8.666, 9.989], [5.031, 2.614, 10.675], [1.577, 7.324, 9.833], [1.925, 10.303, 10.264], [9.18, 1.547, 5.866], [5.22, 10.043, 9.816], [6.654, 5.392, 6.12], [1.399, 3.451, 11.415], [1.84, 10.068, 11.851], [1.204, 1.643, 8.617], [0.249, 10.116, 12.301], [8.857, 6.438, 10.299], [6.529, 3.22, 14.424], [9.66, 4.642, 11.957], [7.882, 5.614, 7.126], [3.874, 9.891, 6.15], [2.011, 6.292, 8.615], [9.954, 6.898, 15.191], [6.342, 6.245, 9.756], [5.508, 2.968, 5.983], [3.969, 3.764, 11.155], [10.183, 0.298, 5.516], [0.75, 9.684, 6.079], [4.953, 0.424, 5.448], [7.654, 7.224, 9.438], [9.308, 1.839, 7.464], [2.567, 4.457, 10.925], [9.916, 0.179, 9.902], [3.294, 3.256, 13.799], [0.666, 5.363, 5.007], [6.073, 1.426, 6.13], [3.725, 6.947, 6.313], [9.153, 5.271, 6.281], [5.13, 4.514, 8.121], [2.238, 4.877, 9.375], [10.3, 3.388, 11.161], [10.303, 4.247, 5.823], [4.221, 5.457, 5.855], [9.968, 3.381, 9.584], [0.838, 0.125, 9.062], [8.135, 0.048, 12.065], [6.326, 4.715, 9.209], [3.804, 10.355, 7.714], [9.801, 2.026, 11.849], [2.442, 7.147, 5.377], [4.506, 8.368, 6.076], [0.769, 9.697, 7.712], [0.193, 8.203, 5.613], [9.541, 0.46, 11.479], [5.494, 1.554, 11.77], [7.91, 7.113, 7.776], [4.909, 0.551, 8.664], [2.39, 8.528, 12.122], [7.689, 4.542, 8.347], [4.385, 1.956, 9.345], [3.37, 6.848, 7.909], [2.758, 0.436, 12.921], [0.174, 7.149, 12.112], [8.261, 0.016, 15.898], [0.892, 6.515, 22.554], [0.883, 2.513, 20.986], [0.891, 5.038, 21.17], [4.389, 1.261, 22.567], [9.53, 9.073, 19.256], [5.348, 0.167, 16.318], [2.641, 5.365, 22.986], [0.786, 2.696, 18.808], [4.194, 0.91, 18.084], [6.149, 9.012, 19.382], [6.139, 3.924, 21.46], [6.141, 0.113, 22.993], [0.888, 1.258, 22.566], [7.887, 10.292, 21.172], [7.092, 0.736, 15.035], [1.398, 6.395, 17.715], [4.591, 8.907, 17.391], [9.194, 4.099, 14.986], [7.912, 5.023, 18.818], [4.913, 2.781, 18.353], [7.89, 6.514, 22.557], [4.386, 7.762, 20.979], [0.889, 10.293, 21.165], [0.486, 7.718, 18.898], [2.638, 2.555, 22.941], [7.885, 2.515, 20.981], [1.461, 1.699, 14.784], [1.344, 7.203, 15.738], [6.142, 7.804, 22.934], [7.889, 1.263, 22.565], [4.39, 10.289, 21.178], [2.639, 3.923, 21.465], [9.606, 3.79, 19.279], [4.132, 6.32, 17.494], [1.15, 0.868, 18.023], [9.225, 6.629, 18.623], [6.139, 9.176, 21.462], [9.638, 9.179, 21.451], [4.723, 7.583, 18.957], [2.596, 4.808, 17.24], [2.786, 10.244, 15.998], [4.39, 6.509, 22.562], [2.633, 7.807, 22.932], [9.632, 2.559, 22.943], [7.885, 7.764, 20.972], [2.718, 10.086, 17.942], [0.992, 3.502, 17.063], [9.64, 5.37, 22.984], [4.389, 5.038, 21.171], [4.224, 3.716, 16.75], [9.64, 7.81, 22.922], [5.134, 7.355, 15.821], [4.386, 2.511, 20.981], [2.638, 9.175, 21.457], [2.611, 3.663, 19.124], [9.264, 1.284, 16.283], [1.156, 8.96, 14.539], [1.875, 5.241, 15.414], [7.776, 8.227, 18.445], [9.641, 0.115, 22.982], [6.14, 5.363, 22.985], [5.936, 5.864, 14.801], [6.524, 6.574, 18.91], [7.787, 2.864, 15.831], [2.635, 0.113, 22.985], [0.934, 8.84, 17.193], [7.889, 5.042, 21.169], [0.892, 7.764, 20.968], [6.136, 2.556, 22.936], [9.638, 3.926, 21.466], [6.227, 3.912, 19.334], [2.631, 8.608, 19.321], [3.272, 9.219, 14.249], [9.305, 9.609, 15.106], [7.639, 4.576, 16.923], [4.415, 1.195, 14.752], [6.305, 2.002, 17.155], [6.713, 10.019, 10.867], [3.267, 7.435, 15.065], [0.67, 0.026, 15.766], [2.486, 5.851, 11.803], [8.404, 6.711, 13.097], [5.276, 9.156, 14.92], [6.132, 1.536, 13.508], [8.115, 5.966, 15.123], [0.654, 3.679, 15.1], [7.325, 7.36, 16.485], [4.819, 4.135, 14.719], [7.397, 9.892, 17.117], [9.874, 8.365, 13.649]]}, "structure_after_r2SCAN": {"cell_angstrom": [10.5, 10.5, 28.0], "elements": "O Si O O O Si Si Si Si O O Si O O Si O O Si O O O Si O O O O O Si Si Si O O O O O Si O Si O Si O O O Si Si O O O Si Si O O Si O Si O O O O O O Si O O Si O O O O O O Si Hf O O Hf O Hf O Hf O O Hf O Hf O O O O O Hf Hf Hf O O Hf O O O Hf O Hf O Hf O O O O Hf Hf Hf Hf O Hf O O O Hf O O O O O Hf O Hf O O O O Hf O O O O Hf O O O O O Hf O O Mg O O O O Mg O Zr O O O Mg Zr Mg O Mg O Mg", "tags": "000101101000011110101101111000110100010111000001100111101000011001010111222211211122221111112221221122221111221112222112212122111112211121222211111111111111111111", "positions_angstrom": [[9.705, 2.914, 5.089], [5.353, 4.503, 6.5], [2.316, 9.972, 5.614], [6.368, 3.518, 10.294], [0.91, 6.389, 7.43], [9.306, 6.084, 11.762], [3.09, 1.465, 13.993], [0.956, 6.766, 5.83], [1.686, 7.103, 11.401], [6.154, 0.969, 7.695], [7.594, 1.298, 5.527], [10.492, 2.656, 8.239], [0.578, 3.699, 7.144], [7.783, 8.558, 10.087], [5.073, 2.589, 10.683], [1.544, 7.293, 9.818], [1.96, 10.246, 10.202], [9.18, 1.547, 5.866], [5.26, 10.0, 9.771], [6.654, 5.392, 6.12], [1.473, 3.349, 11.334], [1.887, 9.963, 11.777], [1.204, 1.643, 8.617], [0.306, 10.052, 12.252], [8.898, 6.281, 10.24], [6.788, 2.888, 14.259], [9.743, 4.544, 11.963], [7.882, 5.614, 7.126], [3.874, 9.891, 6.15], [2.011, 6.292, 8.615], [10.058, 6.485, 15.114], [6.366, 6.222, 9.776], [5.508, 2.968, 5.983], [4.035, 3.768, 11.139], [10.183, 0.298, 5.516], [0.75, 9.684, 6.079], [4.953, 0.424, 5.448], [7.709, 7.151, 9.441], [9.308, 1.839, 7.464], [2.612, 4.401, 10.88], [9.934, 0.162, 9.886], [3.32, 2.996, 13.707], [0.666, 5.363, 5.007], [6.073, 1.426, 6.13], [3.725, 6.947, 6.313], [9.153, 5.271, 6.281], [5.13, 4.514, 8.121], [2.26, 4.862, 9.349], [10.373, 3.312, 11.145], [10.303, 4.247, 5.823], [4.221, 5.457, 5.855], [9.956, 3.347, 9.594], [0.857, 0.118, 9.042], [8.136, 0.15, 12.006], [6.328, 4.697, 9.207], [3.804, 10.355, 7.714], [9.892, 1.967, 11.879], [2.442, 7.147, 5.377], [4.506, 8.368, 6.076], [0.769, 9.697, 7.712], [0.193, 8.203, 5.613], [9.62, 0.417, 11.464], [5.557, 1.53, 11.766], [7.91, 7.113, 7.776], [4.909, 0.551, 8.664], [2.424, 8.419, 12.043], [7.689, 4.542, 8.347], [4.384, 1.93, 9.373], [3.37, 6.848, 7.909], [2.878, 0.24, 12.819], [0.178, 7.04, 12.057], [8.362, -0.337, 15.808], [1.008, 6.045, 22.376], [1.0, 2.043, 20.808], [1.008, 4.568, 20.992], [4.506, 0.791, 22.388], [9.641, 8.652, 19.092], [5.432, -0.178, 16.082], [2.758, 4.895, 22.808], [0.902, 2.275, 18.615], [4.313, 0.514, 17.901], [6.257, 8.583, 19.204], [6.256, 3.455, 21.282], [6.258, -0.357, 22.814], [1.005, 0.788, 22.388], [8.004, 9.822, 20.994], [7.244, 0.377, 14.874], [1.568, 5.994, 17.594], [4.702, 8.506, 17.197], [9.352, 3.719, 14.889], [8.032, 4.628, 18.672], [5.058, 2.362, 18.169], [8.007, 6.044, 22.378], [4.503, 7.292, 20.8], [1.006, 9.823, 20.986], [0.608, 7.309, 18.723], [2.755, 2.085, 22.762], [8.002, 2.045, 20.802], [1.559, 1.357, 14.702], [1.455, 6.819, 15.61], [6.259, 7.334, 22.756], [8.006, 0.793, 22.386], [4.507, 9.82, 20.999], [2.756, 3.453, 21.286], [9.716, 3.362, 19.112], [4.267, 5.931, 17.283], [1.304, 0.463, 17.816], [9.352, 6.216, 18.426], [6.256, 8.706, 21.284], [9.756, 8.709, 21.272], [4.835, 7.175, 18.762], [2.731, 4.401, 17.081], [2.898, 9.832, 15.821], [4.507, 6.039, 22.383], [2.75, 7.337, 22.753], [9.749, 2.089, 22.764], [8.002, 7.294, 20.793], [2.876, 9.66, 17.756], [1.109, 3.116, 16.904], [9.758, 4.9, 22.806], [4.506, 4.568, 20.993], [4.371, 3.331, 16.596], [9.757, 7.34, 22.743], [5.201, 6.991, 15.602], [4.503, 2.041, 20.803], [2.755, 8.706, 21.278], [2.709, 3.243, 18.97], [9.379, 0.911, 16.225], [1.222, 8.588, 14.418], [2.003, 4.879, 15.293], [7.89, 7.819, 18.27], [9.758, -0.355, 22.804], [6.257, 4.893, 22.806], [6.035, 5.479, 14.637], [6.644, 6.158, 18.738], [7.958, 2.487, 15.727], [2.752, -0.357, 22.807], [1.066, 8.438, 17.051], [8.006, 4.572, 20.991], [1.009, 7.294, 20.79], [6.253, 2.086, 22.757], [9.755, 3.457, 21.287], [6.362, 3.484, 19.174], [2.773, 8.186, 19.151], [3.313, 8.852, 14.058], [9.417, 9.265, 15.032], [7.745, 4.204, 16.78], [4.464, 0.979, 14.756], [6.451, 1.618, 16.993], [6.803, 9.975, 10.715], [3.353, 7.067, 14.863], [0.786, -0.32, 15.656], [2.487, 5.77, 11.785], [8.429, 6.548, 13.045], [5.346, 8.815, 14.707], [6.815, 1.296, 13.11], [8.184, 5.561, 15.008], [0.805, 3.332, 14.938], [7.423, 6.971, 16.322], [4.994, 3.677, 14.547], [7.502, 9.499, 16.989], [9.914, 7.963, 13.703]]}, "run_times": ["melt and quench of 2 cells with the learned potential PET-MAD, 64 runs (162 atoms): 2,016 to 4,498 s each on 4 vCPUs (AMD EPYC, Intel Xeon).", "r²SCAN relaxation, 128 runs (162 atoms): 100 to 1,011 s each on 16 vCPUs (AMD EPYC, Intel Xeon).", "HSE06 single point, 4 runs (162 atoms): 415 to 846 s each on 16 vCPUs (AMD EPYC, Intel Xeon)."]}